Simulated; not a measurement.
{"formula": "Tl2ZrI2Br4", "space_group": "C2/m", "property": "refractive index and optical absorption", "method": {"name": "r²SCAN+rVV10 by independent particles, moved to HSE06's gap, without excitons, local fields, phonons or spin–orbit coupling", "program": "dft", "known_error": "In our tests on 54 crystals with direct gaps over 1.2 eV, it missed the refractive index measured below the gap by 3% on average, while Abbe numbers were about a quarter too high, and absorption near the edge was often only half the measured."}, "notes": ["If p, d or f levels of Tl and I form a band edge, spin–orbit coupling mixes them, which can brighten a weak or forbidden transition, though not one that parity forbids.", "The onsets share the error of HSE06's gap. In our tests on 150 semiconductors to which it gave 1 to 4 eV, HSE06 missed the measured gap by 0.3 eV on average, and was up to about 1 eV too narrow in ionic ones.", "In our tests on five halides of Tl or Pb, HSE06's gap with the coupling was 0.4 to 1.0 eV narrower than the measured one.", "Coordinates of k are in the reciprocal axes of the conventional cell.", "The remaining notes are on the crystal's structure and ground state.", "The gap of a halide in r²SCAN+rVV10 is typically 25 to 35% too narrow, by our tests.", "With spin–orbit coupling a gap in r²SCAN+rVV10 is usually too narrow, so it needn't be nearer the real one than the gap without."], "caution": "Some of these results are doubtful; see the notes after them.", "structure": {"cell": {"a": 13.564, "b": 7.373, "c": 7.467, "beta": 123.91}, "sites": [["Tl", "4i", 0.2461, 0, 0.7919], ["Zr", "2a", 0, 0, 0], ["I", "4i", 0.2511, 0, 0.3266], ["Br", "8j", 0.0332, 0.249, 0.7889]], "relaxed_in": "r²SCAN+rVV10", "starting_structure": "a calculated one from the Alexandria database"}, "values": {"refractive_index_at_long_wavelengths": 2.24, "electronic_permittivity": 5.03, "refractive_index_at_589_nm": 2.39, "refractive_index_at_589_nm_by_polarisation": {"along b": 2.37, "at 25° from c": 2.38, "at 59° from a": 2.41}, "birefringence_at_long_wavelengths": 0.024, "birefringence_at_589_nm": 0.044, "abbe_number": 10, "onset_of_direct_absorption_at_1_per_μm_eV": 3.13, "onset_above_band_gap_eV": 0.08, "onset_of_direct_absorption_at_10_per_μm_eV": 3.41, "direct_absorption_at_589_nm_per_μm": 0, "efficiency_of_an_ideal_solar_cell_0.5_μm_thick_by_direct_absorption_percent": 3.1}, "ground_state": {"method": "r²SCAN+rVV10", "program": "dft", "energy_above_hull_meV_per_atom": 11, "magnetic_order": "none"}, "notes_on_the_results": {"notes": ["Every transition is moved up by 0.61 eV, which makes the least direct gap 3.11 eV, as in HSE06. The band gap in HSE06 is 3.05 eV, and without phonons nothing is absorbed between the two.", "The transition across r²SCAN+rVV10's least direct gap, at a point near k = (0.2, 0.2, −0.2), is weak: its Kane energy 2|p|²/m is 0.03 eV, as a mean over polarisations. The first transition at that point whose mean Kane energy is 1 eV or more lies 0.34 eV higher.", "The polarisations' onsets lie close together: their spread, from where one reaches 1 per μm to where all do, is 0.02 eV.", "Up to 10 eV, the mean ε₂, smoothed by 0.1 eV, has peaks of 5.9 at 3.7 eV and 6.9 at 5.7 eV.", "Sunlight (AM1.5G) offers 1.6 mA/cm² above the band gap of 3.05 eV, of which a film 500 nm thick on a mirror, with no reflection at its front, absorbs 1.2 by direct transitions. With only the radiative loss of a perfect absorber with that gap, a film's efficiency would be 3.1%.", "Spin–orbit coupling, which is left out, narrows the least direct gap by 0.13 eV, and may move the onsets by as much."]}, "run_times": {"this_property": ["HSE06 single point with band energies (9 atoms, 3×3×3 k-mesh, bands at 7 k-points): 19 s on 16 vCPUs (Intel Xeon).", "r²SCAN+rVV10 single point with independent-particle optics (9 atoms, 60 k-points, 109 bands, k·p interpolation between the k-points): 86 s on 4 vCPUs (Intel Xeon).", "r²SCAN+rVV10 single point with independent-particle optics (9 atoms, 60 k-points, 1 k-point for the optics, 27 empty bands): 34 s on 4 vCPUs (Intel Xeon).", "Together these used 13 vCPU-minutes."]}}